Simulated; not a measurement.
{"material": "amorphous Ta₀.₇Ga₀.₃O₂.₂ on 4H-SiC", "family": "amorphous insulators on GaN and silicon carbide", "design": {"channel": "4H-SiC", "host": "Ta", "guest": "Ga", "share": 0.3, "nitrogen": 0}, "what": "one periodic stack of amorphous Ta₀.₇Ga₀.₃O₂.₂ and 4H-SiC(0001), with two interfaces", "formula": "Ga9Ta21C120H24O78Si120", "method": "Quenched from the melt with the learned potential PET-MAD, and partly relaxed in r²SCAN with the channel's inner planes held. The barriers use this stack's line-up, HSE06 edges for the channel, and dielectric-dependent PBE0 edges for the vibrating glass. The channel is two mirrored halves, whose backs are capped with hydrogen and face each other across a gap.", "check_against_measurements": {"summary": "Barriers for holes were compared with 18 photoemission values from three groups, mostly of simple oxides on GaN. A change of insulator within one group's values was 0.63 eV off, against 1.03 eV for predicting no change, but among the metal oxides alone it was hardly better than predicting no change. Barriers for electrons failed the same check (1.6 eV off, no better than no change), and oxynitrides, the interface's own dipole and the other properties are unchecked.", "properties": {"barrier for holes": {"bar": "missed, with an error in a change of 0.63 eV, where 0.5 was allowed and predicting no change gives 1.03", "least_change_taken_as_resolved": "0.65 eV"}}, "failed": {"barrier for electrons": "an error in a change of 1.63 eV, against a bar of 0.50 and 1.60 for predicting no change"}}, "known_limit": "Against 12 measured cases on GaN and SiC, ten of this method's conduction edges were within about 0.8 eV, as often high as low. MgO's was about 3 eV too low, and that of an oxide of Al and Ti 1.5 eV too high. So a change in the barrier for electrons between insulators was no better than predicting none.", "caveats": ["By our own rule, a cell is partly crystallised if its cations' strongest Bragg peak is over half a perfect crystal's. Glassy ones have 0.15 to 0.4 of it, and some lie between.", "The hybrid's gaps of these glasses can miss those of real films by about 2 eV either way. Silica's is 9.9 eV against a measured 8.9 (Afanas'ev and Stesmans, 2000), and MgO's barriers on GaN are 2.3 eV for holes and 0.1 for electrons, against a measured 1.2 and 2.8 (Supardan and colleagues, 2019)."], "quench_ps": 13.8, "partly_crystallised": false, "strongest_bragg_peak_of_the_cations": 0.308, "barriers_ev": {"electrons": 0.632, "holes": 2.284}, "r2scan_gap_at_one_k_point_ev": 2.474, "largest_force_left_ev_angstrom": 0.09, "structure_from_learned_potential": {"lattice_angstrom": [[9.228, 5.328, 0.0], [-9.228, 5.328, 0.0], [0.0, 0.0, 45.149]], "sites_fractional": [["Si", 0.0027, 0.4997, 0.6076], ["Si", 0.1691, 0.838, 0.606], ["Si", 0.0057, 0.0065, 0.6083], ["Si", 0.1691, 0.3369, 0.6076], ["Si", 0.3353, 0.6709, 0.6051], ["Si", 0.3344, 0.1743, 0.6077], ["Si", 0.5017, 0.508, 0.6074], ["Si", 0.6665, 0.8385, 0.6071], ["Si", 0.4988, 0.001, 0.6062], ["Si", 0.661, 0.3302, 0.6064], ["Si", 0.8322, 0.6668, 0.6076], ["Si", 0.8315, 0.1668, 0.6064], ["C", 0.1661, 0.6685, 0.5928], ["C", 0.3342, 0.006, 0.5934], ["C", 0.1687, 0.171, 0.5932], ["C", 0.3339, 0.5026, 0.5928], ["C", 0.5011, 0.8368, 0.5918], ["C", 0.4992, 0.3391, 0.5931], ["C", 0.669, 0.6715, 0.5936], ["C", 0.8363, 0.0018, 0.5937], ["C", 0.6656, 0.1666, 0.5923], ["C", 0.8336, 0.4993, 0.5943], ["C", 0.9997, 0.8354, 0.594], ["C", 0.0008, 0.3342, 0.5938], ["Si", 0.1662, 0.6667, 0.5511], ["Si", 0.3335, 0.0014, 0.5513], ["Si", 0.1671, 0.1675, 0.5514], ["Si", 0.3334, 0.4999, 0.5512], ["Si", 0.5004, 0.834, 0.5507], ["Si", 0.4994, 0.3344, 0.5513], ["Si", 0.6671, 0.6675, 0.5515], ["Si", 0.834, 0.0001, 0.5515], ["Si", 0.6664, 0.1664, 0.5509], ["Si", 0.8335, 0.4998, 0.5517], ["Si", 0.9996, 0.8338, 0.5516], ["Si", 0.0002, 0.3336, 0.5515], ["C", 0.1667, 0.5, 0.5374], ["C", 0.3333, 0.8333, 0.5374], ["C", 0.1667, 1.0, 0.5374], ["C", 0.3333, 0.3333, 0.5374], ["C", 0.5, 0.6667, 0.5374], ["C", 0.5, 0.1667, 0.5374], ["C", 0.6667, 0.5, 0.5374], ["C", 0.8333, 0.8333, 0.5374], ["C", 0.6667, 1.0, 0.5374], ["C", 0.8333, 0.3333, 0.5374], ["C", 0.0, 0.6667, 0.5374], ["C", 0.0, 0.1667, 0.5374], ["Si", 0.1667, 0.5, 0.4954], ["Si", 0.3333, 0.8333, 0.4954], ["Si", 0.1667, 1.0, 0.4954], ["Si", 0.3333, 0.3333, 0.4954], ["Si", 0.5, 0.6667, 0.4954], ["Si", 0.5, 0.1667, 0.4954], ["Si", 0.6667, 0.5, 0.4954], ["Si", 0.8333, 0.8333, 0.4954], ["Si", 0.6667, 1.0, 0.4954], ["Si", 0.8333, 0.3333, 0.4954], ["Si", 0.0, 0.6667, 0.4954], ["Si", 0.0, 0.1667, 0.4954], ["C", 0.1667, 0.6667, 0.4815], ["C", 0.3333, 0.0, 0.4815], ["C", 0.1667, 0.1667, 0.4815], ["C", 0.3333, 0.5, 0.4815], ["C", 0.5, 0.8333, 0.4815], ["C", 0.5, 0.3333, 0.4815], ["C", 0.6667, 0.6667, 0.4815], ["C", 0.8333, 0.0, 0.4815], ["C", 0.6667, 0.1667, 0.4815], ["C", 0.8333, 0.5, 0.4815], ["C", 0.0, 0.8333, 0.4815], ["C", 0.0, 0.3333, 0.4815], ["Si", 0.1667, 0.6667, 0.4397], ["Si", 0.3333, 0.0, 0.4397], ["Si", 0.1667, 0.1667, 0.4397], ["Si", 0.3333, 0.5, 0.4397], ["Si", 0.5, 0.8333, 0.4397], ["Si", 0.5, 0.3333, 0.4397], ["Si", 0.6667, 0.6667, 0.4397], ["Si", 0.8333, 0.0, 0.4397], ["Si", 0.6667, 0.1667, 0.4397], ["Si", 0.8333, 0.5, 0.4397], ["Si", 0.0, 0.8333, 0.4397], ["Si", 0.0, 0.3333, 0.4397], ["C", 1.0, 0.5, 0.4258], ["C", 0.1667, 0.8333, 0.4258], ["C", 0.0, 0.0, 0.4258], ["C", 0.1667, 0.3333, 0.4258], ["C", 0.3333, 0.6667, 0.4258], ["C", 0.3333, 0.1667, 0.4258], ["C", 0.5, 0.5, 0.4258], ["C", 0.6667, 0.8333, 0.4258], ["C", 0.5, 1.0, 0.4258], ["C", 0.6667, 0.3333, 0.4258], ["C", 0.8333, 0.6667, 0.4258], ["C", 0.8333, 0.1667, 0.4258], ["Si", 1.0, 0.5, 0.3839], ["Si", 0.1667, 0.8333, 0.3839], ["Si", 0.0, 0.0, 0.3839], ["Si", 0.1667, 0.3333, 0.3839], ["Si", 0.3333, 0.6667, 0.3839], ["Si", 0.3333, 0.1667, 0.3839], ["Si", 0.5, 0.5, 0.3839], ["Si", 0.6667, 0.8333, 0.3839], ["Si", 0.5, 1.0, 0.3839], ["Si", 0.6667, 0.3333, 0.3839], ["Si", 0.8333, 0.6667, 0.3839], ["Si", 0.8333, 0.1667, 0.3839], ["C", 0.1667, 0.6667, 0.3699], ["C", 0.3333, 0.0, 0.3699], ["C", 0.1667, 0.1667, 0.3699], ["C", 0.3333, 0.5, 0.3699], ["C", 0.5, 0.8333, 0.3699], ["C", 0.5, 0.3333, 0.3699], ["C", 0.6667, 0.6667, 0.3699], ["C", 0.8333, 0.0, 0.3699], ["C", 0.6667, 0.1667, 0.3699], ["C", 0.8333, 0.5, 0.3699], ["C", 0.0, 0.8333, 0.3699], ["C", 0.0, 0.3333, 0.3699], ["H", 0.1667, 0.6667, 0.3462], ["H", 0.3333, 0.0, 0.3462], ["H", 0.1667, 0.1667, 0.3462], ["H", 0.3333, 0.5, 0.3462], ["H", 0.5, 0.8333, 0.3462], ["H", 0.5, 0.3333, 0.3462], ["H", 0.6667, 0.6667, 0.3462], ["H", 0.8333, 0.0, 0.3462], ["H", 0.6667, 0.1667, 0.3462], ["H", 0.8333, 0.5, 0.3462], ["H", 0.0, 0.8333, 0.3462], ["H", 0.0, 0.3333, 0.3462], ["Si", 0.9978, 0.5021, 0.9997], ["Si", 0.1659, 0.8397, 0.0002], ["Si", 0.9975, 0.0043, 0.9984], ["Si", 0.1672, 0.3391, 0.0006], ["Si", 0.336, 0.6725, 0.001], ["Si", 0.3332, 0.1709, 0.0009], ["Si", 0.4981, 0.501, 0.9999], ["Si", 0.672, 0.841, 0.9978], ["Si", 0.4988, 0.0052, 0.0004], ["Si", 0.6666, 0.3396, 0.9988], ["Si", 0.8362, 0.6689, 0.9992], ["Si", 0.8354, 0.171, 0.0005], ["C", 0.1663, 0.6708, 0.0129], ["C", 0.3325, 0.0038, 0.0148], ["C", 0.1662, 0.1709, 0.0133], ["C", 0.3344, 0.5042, 0.0144], ["C", 0.5028, 0.8391, 0.0132], ["C", 0.5001, 0.3366, 0.014], ["C", 0.6669, 0.6691, 0.0121], ["C", 0.8337, 0.0043, 0.0143], ["C", 0.6669, 0.1716, 0.013], ["C", 0.8331, 0.5021, 0.0142], ["C", 0.9995, 0.8375, 0.0135], ["C", 0.0013, 0.3381, 0.0144], ["Si", 0.1663, 0.6673, 0.0554], ["Si", 0.333, 0.0005, 0.0561], ["Si", 0.1662, 0.1671, 0.0554], ["Si", 0.3337, 0.5005, 0.056], ["Si", 0.5011, 0.8346, 0.0554], ["Si", 0.5003, 0.3341, 0.0557], ["Si", 0.6669, 0.6672, 0.0549], ["Si", 0.8333, 0.0004, 0.0555], ["Si", 0.6667, 0.1676, 0.0553], ["Si", 0.8331, 0.5001, 0.0556], ["Si", 0.9997, 0.8341, 0.0553], ["Si", 0.0002, 0.334, 0.0559], ["C", 0.1667, 0.5, 0.0696], ["C", 0.3333, 0.8333, 0.0696], ["C", 0.1667, 1.0, 0.0696], ["C", 0.3333, 0.3333, 0.0696], ["C", 0.5, 0.6667, 0.0696], ["C", 0.5, 0.1667, 0.0696], ["C", 0.6667, 0.5, 0.0696], ["C", 0.8333, 0.8333, 0.0696], ["C", 0.6667, 1.0, 0.0696], ["C", 0.8333, 0.3333, 0.0696], ["C", 0.0, 0.6667, 0.0696], ["C", 0.0, 0.1667, 0.0696], ["Si", 0.1667, 0.5, 0.1115], ["Si", 0.3333, 0.8333, 0.1115], ["Si", 0.1667, 1.0, 0.1115], ["Si", 0.3333, 0.3333, 0.1115], ["Si", 0.5, 0.6667, 0.1115], ["Si", 0.5, 0.1667, 0.1115], ["Si", 0.6667, 0.5, 0.1115], ["Si", 0.8333, 0.8333, 0.1115], ["Si", 0.6667, 1.0, 0.1115], ["Si", 0.8333, 0.3333, 0.1115], ["Si", 0.0, 0.6667, 0.1115], ["Si", 0.0, 0.1667, 0.1115], ["C", 0.1667, 0.6667, 0.1255], ["C", 0.3333, 0.0, 0.1255], ["C", 0.1667, 0.1667, 0.1255], ["C", 0.3333, 0.5, 0.1255], ["C", 0.5, 0.8333, 0.1255], ["C", 0.5, 0.3333, 0.1255], ["C", 0.6667, 0.6667, 0.1255], ["C", 0.8333, 0.0, 0.1255], ["C", 0.6667, 0.1667, 0.1255], ["C", 0.8333, 0.5, 0.1255], ["C", 0.0, 0.8333, 0.1255], ["C", 0.0, 0.3333, 0.1255], ["Si", 0.1667, 0.6667, 0.1673], ["Si", 0.3333, 0.0, 0.1673], ["Si", 0.1667, 0.1667, 0.1673], ["Si", 0.3333, 0.5, 0.1673], ["Si", 0.5, 0.8333, 0.1673], ["Si", 0.5, 0.3333, 0.1673], ["Si", 0.6667, 0.6667, 0.1673], ["Si", 0.8333, 0.0, 0.1673], ["Si", 0.6667, 0.1667, 0.1673], ["Si", 0.8333, 0.5, 0.1673], ["Si", 0.0, 0.8333, 0.1673], ["Si", 0.0, 0.3333, 0.1673], ["C", 1.0, 0.5, 0.1811], ["C", 0.1667, 0.8333, 0.1811], ["C", 0.0, 0.0, 0.1811], ["C", 0.1667, 0.3333, 0.1811], ["C", 0.3333, 0.6667, 0.1811], ["C", 0.3333, 0.1667, 0.1811], ["C", 0.5, 0.5, 0.1811], ["C", 0.6667, 0.8333, 0.1811], ["C", 0.5, 1.0, 0.1811], ["C", 0.6667, 0.3333, 0.1811], ["C", 0.8333, 0.6667, 0.1811], ["C", 0.8333, 0.1667, 0.1811], ["Si", 1.0, 0.5, 0.2231], ["Si", 0.1667, 0.8333, 0.2231], ["Si", 0.0, 0.0, 0.2231], ["Si", 0.1667, 0.3333, 0.2231], ["Si", 0.3333, 0.6667, 0.2231], ["Si", 0.3333, 0.1667, 0.2231], ["Si", 0.5, 0.5, 0.2231], ["Si", 0.6667, 0.8333, 0.2231], ["Si", 0.5, 1.0, 0.2231], ["Si", 0.6667, 0.3333, 0.2231], ["Si", 0.8333, 0.6667, 0.2231], ["Si", 0.8333, 0.1667, 0.2231], ["C", 0.1667, 0.6667, 0.237], ["C", 0.3333, 0.0, 0.237], ["C", 0.1667, 0.1667, 0.237], ["C", 0.3333, 0.5, 0.237], ["C", 0.5, 0.8333, 0.237], ["C", 0.5, 0.3333, 0.237], ["C", 0.6667, 0.6667, 0.237], ["C", 0.8333, 0.0, 0.237], ["C", 0.6667, 0.1667, 0.237], ["C", 0.8333, 0.5, 0.237], ["C", 0.0, 0.8333, 0.237], ["C", 0.0, 0.3333, 0.237], ["H", 0.1667, 0.6667, 0.2607], ["H", 0.3333, 0.0, 0.2607], ["H", 0.1667, 0.1667, 0.2607], ["H", 0.3333, 0.5, 0.2607], ["H", 0.5, 0.8333, 0.2607], ["H", 0.5, 0.3333, 0.2607], ["H", 0.6667, 0.6667, 0.2607], ["H", 0.8333, 0.0, 0.2607], ["H", 0.6667, 0.1667, 0.2607], ["H", 0.8333, 0.5, 0.2607], ["H", 0.0, 0.8333, 0.2607], ["H", 0.0, 0.3333, 0.2607], ["O", 0.2737, 0.1028, 0.7517], ["O", 0.8838, 0.4464, 0.8059], ["Ga", 0.0122, 0.2857, 0.73], ["Ta", 0.9747, 0.0507, 0.8174], ["O", 0.6153, 0.4124, 0.6923], ["Ta", 0.9859, 0.3164, 0.9342], ["O", 0.1711, 0.3604, 0.9639], ["O", 0.0219, 0.9873, 0.8523], ["O", 0.8853, 0.8715, 0.9088], ["O", 0.9102, 0.6983, 0.8479], ["O", 0.5037, 0.5594, 0.8304], ["Ta", 0.5039, 0.2295, 0.676], ["O", 0.4942, 0.9957, 0.6425], ["O", 0.8141, 0.1532, 0.6423], ["O", 0.4915, 0.8452, 0.6866], ["O", 0.4173, 0.4413, 0.9088], ["O", 0.1725, 0.3389, 0.6439], ["O", 0.3155, 0.5302, 0.6902], ["O", 0.6903, 0.492, 0.9139], ["Ta", 0.4592, 0.5752, 0.8757], ["O", 0.8692, 0.8342, 0.7413], ["O", 0.4434, 0.6876, 0.9086], ["O", 0.3754, 0.902, 0.9117], ["O", 0.4929, 0.9235, 0.8011], ["O", 0.1053, 0.254, 0.8161], ["Ga", 0.7345, 0.5972, 0.6828], ["O", 0.8717, 0.3771, 0.9142], ["Ta", 0.3504, 0.2961, 0.7466], ["Ta", 0.2919, 0.4309, 0.8164], ["Ta", 0.7143, 0.6648, 0.8314], ["O", 0.9168, 0.6571, 0.6956], ["O", 0.1399, 0.6093, 0.849], ["O", 0.0328, 0.0293, 0.6443], ["Ga", 0.0236, 0.6762, 0.6623], ["O", 0.8504, 0.1833, 0.9646], ["O", 0.3412, 0.2681, 0.6991], ["O", 0.6647, 0.6638, 0.8729], ["Ta", 0.1588, 0.1575, 0.6759], ["Ta", 0.723, 0.4117, 0.7736], ["O", 0.196, 0.9898, 0.9001], ["O", 0.8576, 0.1672, 0.7522], ["O", 0.992, 0.0089, 0.9631], ["Ta", 0.6951, 0.0583, 0.7776], ["O", 0.6388, 0.1641, 0.6892], ["Ga", 0.7263, 0.8539, 0.7251], ["Ga", 0.527, 0.3654, 0.9351], ["O", 0.028, 0.4464, 0.7108], ["O", 0.4616, 0.7645, 0.8559], ["Ta", 0.3317, 0.0089, 0.9405], ["O", 0.0551, 0.2443, 0.6909], ["Ta", 0.8613, 0.5397, 0.932], ["O", 0.172, 0.8371, 0.6425], ["O", 0.2798, 0.44, 0.8587], ["O", 0.6458, 0.207, 0.7764], ["Ta", 0.3337, 0.5264, 0.9377], ["Ta", 0.4746, 0.6632, 0.6705], ["Ta", 0.0071, 0.8546, 0.8855], ["O", 0.3431, 0.6751, 0.641], ["Ta", 0.0703, 0.9348, 0.745], ["O", 0.5615, 0.3873, 0.7502], ["Ga", 0.3288, 0.8708, 0.6749], ["O", 0.6922, 0.9624, 0.9089], ["O", 0.174, 0.699, 0.6887], ["O", 0.63, 0.893, 0.7535], ["O", 0.1578, 0.7532, 0.8011], ["O", 0.1669, 0.4683, 0.916], ["O", 0.0861, 0.014, 0.7051], ["O", 0.6856, 0.854, 0.9625], ["O", 0.9856, 0.4921, 0.9633], ["O", 0.1108, 0.7893, 0.7432], ["O", 0.7193, 0.555, 0.7995], ["Ga", 0.8398, 0.9771, 0.9371], ["O", 0.6645, 0.3572, 0.9627], ["O", 0.3345, 0.1887, 0.6446], ["O", 0.1871, 0.3187, 0.7442], ["O", 0.6404, 0.6949, 0.6968], ["O", 0.4, 0.2311, 0.8507], ["O", 0.2966, 0.5986, 0.8041], ["O", 0.4798, 0.0117, 0.9641], ["O", 0.3003, 0.9159, 0.8484], ["O", 0.8673, 0.5013, 0.7475], ["O", 0.6519, 0.8451, 0.6432], ["O", 0.5606, 0.0757, 0.8706], ["O", 0.0173, 0.5055, 0.6449], ["Ta", 0.3865, 0.0912, 0.8732], ["Ta", 0.6741, 0.0279, 0.671], ["O", 0.7858, 0.8439, 0.8172], ["O", 0.6294, 0.3066, 0.6414], ["O", 0.4498, 0.1861, 0.9141], ["O", 0.851, 0.6591, 0.9635], ["Ta", 0.0103, 0.6165, 0.8253], ["Ga", 0.027, 0.615, 0.7222], ["Ga", 0.1254, 0.4469, 0.675], ["O", 0.0422, 0.9942, 0.7854], ["O", 0.8141, 0.0844, 0.8102], ["O", 0.4734, 0.4815, 0.9629], ["O", 0.3688, 0.3641, 0.7872], ["Ta", 0.5264, 0.9026, 0.89], ["O", 0.9899, 0.6853, 0.9054], ["O", 0.3593, 0.0399, 0.6901], ["O", 0.9635, 0.1585, 0.9153], ["Ta", 0.3369, 0.7915, 0.8227], ["O", 0.7863, 0.9994, 0.6976], ["O", 0.5095, 0.5367, 0.6436], ["O", 0.1799, 0.8614, 0.9635], ["O", 0.8388, 0.6592, 0.6442], ["O", 0.3406, 0.1703, 0.9642], ["O", 0.3415, 0.6658, 0.9646]]}, "structure_after_r2scan": {"lattice_angstrom": [[9.228, 5.328, 0.0], [-9.228, 5.328, 0.0], [0.0, 0.0, 45.149]], "sites_fractional": [["Si", 0.9994, 0.4965, 0.6069], ["Si", 0.1669, 0.8322, 0.6062], ["Si", 0.0064, 0.0024, 0.6084], ["Si", 0.1657, 0.3346, 0.607], ["Si", 0.3334, 0.6673, 0.6051], ["Si", 0.3338, 0.1716, 0.6073], ["Si", 0.5, 0.5048, 0.6067], ["Si", 0.6655, 0.836, 0.607], ["Si", 0.4979, 0.9986, 0.6062], ["Si", 0.6617, 0.3289, 0.6063], ["Si", 0.8312, 0.6645, 0.6074], ["Si", 0.8309, 0.1649, 0.6068], ["C", 0.1655, 0.6654, 0.5926], ["C", 0.3323, 0.0023, 0.5936], ["C", 0.1677, 0.1688, 0.5932], ["C", 0.3324, 0.5, 0.5926], ["C", 0.4998, 0.8342, 0.592], ["C", 0.4991, 0.3367, 0.5932], ["C", 0.6679, 0.6696, 0.5935], ["C", 0.8363, 1.0, 0.5942], ["C", 0.6652, 0.165, 0.5925], ["C", 0.8314, 0.4976, 0.5938], ["C", 0.9991, 0.8322, 0.5939], ["C", 0.9978, 0.331, 0.5932], ["Si", 0.1663, 0.6662, 0.551], ["Si", 0.333, 0.0005, 0.5514], ["Si", 0.1669, 0.167, 0.5514], ["Si", 0.3332, 0.4997, 0.551], ["Si", 0.5001, 0.8336, 0.5508], ["Si", 0.4994, 0.334, 0.5513], ["Si", 0.6671, 0.6674, 0.5514], ["Si", 0.8342, 0.9998, 0.5517], ["Si", 0.6665, 0.1662, 0.551], ["Si", 0.833, 0.4994, 0.5515], ["Si", 0.9995, 0.8331, 0.5516], ["Si", 0.9994, 0.3328, 0.5513], ["C", 0.1667, 0.5, 0.5374], ["C", 0.3333, 0.8333, 0.5374], ["C", 0.1667, 1.0, 0.5374], ["C", 0.3333, 0.3333, 0.5374], ["C", 0.5, 0.6667, 0.5374], ["C", 0.5, 0.1667, 0.5374], ["C", 0.6667, 0.5, 0.5374], ["C", 0.8333, 0.8333, 0.5374], ["C", 0.6667, 1.0, 0.5374], ["C", 0.8333, 0.3333, 0.5374], ["C", 0.0, 0.6667, 0.5374], ["C", 0.0, 0.1667, 0.5374], ["Si", 0.1667, 0.5, 0.4954], ["Si", 0.3333, 0.8333, 0.4954], ["Si", 0.1667, 1.0, 0.4954], ["Si", 0.3333, 0.3333, 0.4954], ["Si", 0.5, 0.6667, 0.4954], ["Si", 0.5, 0.1667, 0.4954], ["Si", 0.6667, 0.5, 0.4954], ["Si", 0.8333, 0.8333, 0.4954], ["Si", 0.6667, 1.0, 0.4954], ["Si", 0.8333, 0.3333, 0.4954], ["Si", 0.0, 0.6667, 0.4954], ["Si", 0.0, 0.1667, 0.4954], ["C", 0.1667, 0.6667, 0.4815], ["C", 0.3333, 0.0, 0.4815], ["C", 0.1667, 0.1667, 0.4815], ["C", 0.3333, 0.5, 0.4815], ["C", 0.5, 0.8333, 0.4815], ["C", 0.5, 0.3333, 0.4815], ["C", 0.6667, 0.6667, 0.4815], ["C", 0.8333, 0.0, 0.4815], ["C", 0.6667, 0.1667, 0.4815], ["C", 0.8333, 0.5, 0.4815], ["C", 0.0, 0.8333, 0.4815], ["C", 0.0, 0.3333, 0.4815], ["Si", 0.1667, 0.6667, 0.4397], ["Si", 0.3333, 0.0, 0.4397], ["Si", 0.1667, 0.1667, 0.4397], ["Si", 0.3333, 0.5, 0.4397], ["Si", 0.5, 0.8333, 0.4397], ["Si", 0.5, 0.3333, 0.4397], ["Si", 0.6667, 0.6667, 0.4397], ["Si", 0.8333, 0.0, 0.4397], ["Si", 0.6667, 0.1667, 0.4397], ["Si", 0.8333, 0.5, 0.4397], ["Si", 0.0, 0.8333, 0.4397], ["Si", 0.0, 0.3333, 0.4397], ["C", 1.0, 0.5, 0.4258], ["C", 0.1667, 0.8333, 0.4258], ["C", 0.0, 0.0, 0.4258], ["C", 0.1667, 0.3333, 0.4258], ["C", 0.3333, 0.6667, 0.4258], ["C", 0.3333, 0.1667, 0.4258], ["C", 0.5, 0.5, 0.4258], ["C", 0.6667, 0.8333, 0.4258], ["C", 0.5, 1.0, 0.4258], ["C", 0.6667, 0.3333, 0.4258], ["C", 0.8333, 0.6667, 0.4258], ["C", 0.8333, 0.1667, 0.4258], ["Si", 1.0, 0.5, 0.3839], ["Si", 0.1667, 0.8333, 0.3839], ["Si", 0.0, 0.0, 0.3839], ["Si", 0.1667, 0.3333, 0.3839], ["Si", 0.3333, 0.6667, 0.3839], ["Si", 0.3333, 0.1667, 0.3839], ["Si", 0.5, 0.5, 0.3839], ["Si", 0.6667, 0.8333, 0.3839], ["Si", 0.5, 1.0, 0.3839], ["Si", 0.6667, 0.3333, 0.3839], ["Si", 0.8333, 0.6667, 0.3839], ["Si", 0.8333, 0.1667, 0.3839], ["C", 0.1667, 0.6667, 0.3699], ["C", 0.3333, 0.0, 0.3699], ["C", 0.1667, 0.1667, 0.3699], ["C", 0.3333, 0.5, 0.3699], ["C", 0.5, 0.8333, 0.3699], ["C", 0.5, 0.3333, 0.3699], ["C", 0.6667, 0.6667, 0.3699], ["C", 0.8333, 0.0, 0.3699], ["C", 0.6667, 0.1667, 0.3699], ["C", 0.8333, 0.5, 0.3699], ["C", 0.0, 0.8333, 0.3699], ["C", 0.0, 0.3333, 0.3699], ["H", 0.1667, 0.6667, 0.3462], ["H", 0.3333, 0.0, 0.3462], ["H", 0.1667, 0.1667, 0.3462], ["H", 0.3333, 0.5, 0.3462], ["H", 0.5, 0.8333, 0.3462], ["H", 0.5, 0.3333, 0.3462], ["H", 0.6667, 0.6667, 0.3462], ["H", 0.8333, 0.0, 0.3462], ["H", 0.6667, 0.1667, 0.3462], ["H", 0.8333, 0.5, 0.3462], ["H", 0.0, 0.8333, 0.3462], ["H", 0.0, 0.3333, 0.3462], ["Si", 0.9964, 0.4959, 0.0], ["Si", 0.1657, 0.8347, 0.0003], ["Si", 0.9971, 0.9987, 0.9988], ["Si", 0.1657, 0.3332, 0.0012], ["Si", 0.3352, 0.6664, 0.0007], ["Si", 0.3347, 0.1665, 0.0002], ["Si", 0.4972, 0.4963, 0.0004], ["Si", 0.672, 0.8364, 0.998], ["Si", 0.4998, 0.9999, 0.0012], ["Si", 0.6665, 0.3339, 1.0], ["Si", 0.8353, 0.6633, 0.9992], ["Si", 0.8348, 0.1661, 0.0014], ["C", 0.166, 0.6661, 0.0126], ["C", 0.3328, 0.9998, 0.0146], ["C", 0.1672, 0.1659, 0.0129], ["C", 0.3333, 0.4995, 0.0146], ["C", 0.5022, 0.8335, 0.0131], ["C", 0.4996, 0.3322, 0.0141], ["C", 0.6668, 0.6651, 0.0121], ["C", 0.8336, 0.9998, 0.0145], ["C", 0.6667, 0.1668, 0.0136], ["C", 0.8329, 0.4979, 0.0145], ["C", 0.999, 0.8325, 0.0134], ["C", 0.0008, 0.3335, 0.0149], ["Si", 0.1662, 0.6664, 0.0553], ["Si", 0.3329, 0.0001, 0.056], ["Si", 0.1665, 0.1662, 0.0553], ["Si", 0.3334, 0.4998, 0.0561], ["Si", 0.5009, 0.8334, 0.0554], ["Si", 0.4999, 0.3331, 0.0558], ["Si", 0.6669, 0.6665, 0.0549], ["Si", 0.8332, 0.9995, 0.0557], ["Si", 0.6666, 0.1667, 0.0557], ["Si", 0.8331, 0.4995, 0.0558], ["Si", 0.9995, 0.8331, 0.0553], ["Si", 0.0001, 0.3334, 0.0561], ["C", 0.1667, 0.5, 0.0696], ["C", 0.3333, 0.8333, 0.0696], ["C", 0.1667, 1.0, 0.0696], ["C", 0.3333, 0.3333, 0.0696], ["C", 0.5, 0.6667, 0.0696], ["C", 0.5, 0.1667, 0.0696], ["C", 0.6667, 0.5, 0.0696], ["C", 0.8333, 0.8333, 0.0696], ["C", 0.6667, 1.0, 0.0696], ["C", 0.8333, 0.3333, 0.0696], ["C", 0.0, 0.6667, 0.0696], ["C", 0.0, 0.1667, 0.0696], ["Si", 0.1667, 0.5, 0.1115], ["Si", 0.3333, 0.8333, 0.1115], ["Si", 0.1667, 1.0, 0.1115], ["Si", 0.3333, 0.3333, 0.1115], ["Si", 0.5, 0.6667, 0.1115], ["Si", 0.5, 0.1667, 0.1115], ["Si", 0.6667, 0.5, 0.1115], ["Si", 0.8333, 0.8333, 0.1115], ["Si", 0.6667, 1.0, 0.1115], ["Si", 0.8333, 0.3333, 0.1115], ["Si", 0.0, 0.6667, 0.1115], ["Si", 0.0, 0.1667, 0.1115], ["C", 0.1667, 0.6667, 0.1255], ["C", 0.3333, 0.0, 0.1255], ["C", 0.1667, 0.1667, 0.1255], ["C", 0.3333, 0.5, 0.1255], ["C", 0.5, 0.8333, 0.1255], ["C", 0.5, 0.3333, 0.1255], ["C", 0.6667, 0.6667, 0.1255], ["C", 0.8333, 0.0, 0.1255], ["C", 0.6667, 0.1667, 0.1255], ["C", 0.8333, 0.5, 0.1255], ["C", 0.0, 0.8333, 0.1255], ["C", 0.0, 0.3333, 0.1255], ["Si", 0.1667, 0.6667, 0.1673], ["Si", 0.3333, 0.0, 0.1673], ["Si", 0.1667, 0.1667, 0.1673], ["Si", 0.3333, 0.5, 0.1673], ["Si", 0.5, 0.8333, 0.1673], ["Si", 0.5, 0.3333, 0.1673], ["Si", 0.6667, 0.6667, 0.1673], ["Si", 0.8333, 0.0, 0.1673], ["Si", 0.6667, 0.1667, 0.1673], ["Si", 0.8333, 0.5, 0.1673], ["Si", 0.0, 0.8333, 0.1673], ["Si", 0.0, 0.3333, 0.1673], ["C", 1.0, 0.5, 0.1811], ["C", 0.1667, 0.8333, 0.1811], ["C", 0.0, 0.0, 0.1811], ["C", 0.1667, 0.3333, 0.1811], ["C", 0.3333, 0.6667, 0.1811], ["C", 0.3333, 0.1667, 0.1811], ["C", 0.5, 0.5, 0.1811], ["C", 0.6667, 0.8333, 0.1811], ["C", 0.5, 1.0, 0.1811], ["C", 0.6667, 0.3333, 0.1811], ["C", 0.8333, 0.6667, 0.1811], ["C", 0.8333, 0.1667, 0.1811], ["Si", 1.0, 0.5, 0.2231], ["Si", 0.1667, 0.8333, 0.2231], ["Si", 0.0, 0.0, 0.2231], ["Si", 0.1667, 0.3333, 0.2231], ["Si", 0.3333, 0.6667, 0.2231], ["Si", 0.3333, 0.1667, 0.2231], ["Si", 0.5, 0.5, 0.2231], ["Si", 0.6667, 0.8333, 0.2231], ["Si", 0.5, 1.0, 0.2231], ["Si", 0.6667, 0.3333, 0.2231], ["Si", 0.8333, 0.6667, 0.2231], ["Si", 0.8333, 0.1667, 0.2231], ["C", 0.1667, 0.6667, 0.237], ["C", 0.3333, 0.0, 0.237], ["C", 0.1667, 0.1667, 0.237], ["C", 0.3333, 0.5, 0.237], ["C", 0.5, 0.8333, 0.237], ["C", 0.5, 0.3333, 0.237], ["C", 0.6667, 0.6667, 0.237], ["C", 0.8333, 0.0, 0.237], ["C", 0.6667, 0.1667, 0.237], ["C", 0.8333, 0.5, 0.237], ["C", 0.0, 0.8333, 0.237], ["C", 0.0, 0.3333, 0.237], ["H", 0.1667, 0.6667, 0.2607], ["H", 0.3333, 0.0, 0.2607], ["H", 0.1667, 0.1667, 0.2607], ["H", 0.3333, 0.5, 0.2607], ["H", 0.5, 0.8333, 0.2607], ["H", 0.5, 0.3333, 0.2607], ["H", 0.6667, 0.6667, 0.2607], ["H", 0.8333, 0.0, 0.2607], ["H", 0.6667, 0.1667, 0.2607], ["H", 0.8333, 0.5, 0.2607], ["H", 0.0, 0.8333, 0.2607], ["H", 0.0, 0.3333, 0.2607], ["O", 0.2588, 0.0578, 0.7518], ["O", 0.8816, 0.3956, 0.8046], ["Ga", 0.0165, 0.2446, 0.7306], ["Ta", 0.9648, 0.0066, 0.8179], ["O", 0.603, 0.404, 0.6916], ["Ta", 0.9789, 0.2976, 0.9344], ["O", 0.1656, 0.3476, 0.9644], ["O", 0.0087, 0.9438, 0.8527], ["O", 0.8915, 0.8467, 0.9105], ["O", 0.9063, 0.6555, 0.8483], ["O", 0.5007, 0.5113, 0.8314], ["Ta", 0.5066, 0.2215, 0.6753], ["O", 0.4945, 0.9937, 0.6427], ["O", 0.8117, 0.1485, 0.6431], ["O", 0.4852, 0.8356, 0.6866], ["O", 0.4035, 0.4094, 0.9105], ["O", 0.1657, 0.3337, 0.6428], ["O", 0.3213, 0.5154, 0.6912], ["O", 0.6721, 0.4615, 0.9156], ["Ta", 0.4562, 0.5387, 0.876], ["O", 0.8601, 0.8033, 0.7414], ["O", 0.4399, 0.6582, 0.9078], ["O", 0.3854, 0.8794, 0.9132], ["O", 0.4882, 0.878, 0.8012], ["O", 0.0998, 0.2081, 0.817], ["Ga", 0.7323, 0.5846, 0.6806], ["O", 0.8561, 0.3494, 0.9156], ["Ta", 0.3462, 0.2549, 0.7482], ["Ta", 0.2882, 0.3831, 0.8173], ["Ta", 0.7115, 0.621, 0.8317], ["O", 0.9038, 0.6152, 0.6952], ["O", 0.1268, 0.5577, 0.8489], ["O", 0.0384, 0.0125, 0.6444], ["Ga", 0.02, 0.6558, 0.6622], ["O", 0.8481, 0.176, 0.9656], ["O", 0.343, 0.2396, 0.7026], ["O", 0.6621, 0.6256, 0.8733], ["Ta", 0.1687, 0.098, 0.6783], ["Ta", 0.723, 0.3676, 0.7733], ["O", 0.1939, 0.9496, 0.8988], ["O", 0.862, 0.1275, 0.7538], ["O", 0.992, 0.9988, 0.9634], ["Ta", 0.6917, 0.0181, 0.7778], ["O", 0.6239, 0.1458, 0.6906], ["Ga", 0.7279, 0.8358, 0.7237], ["Ga", 0.5082, 0.3348, 0.9371], ["O", 0.0266, 0.4026, 0.7096], ["O", 0.4559, 0.7215, 0.8554], ["Ta", 0.3383, 0.9895, 0.9401], ["O", 0.0778, 0.2017, 0.6933], ["Ta", 0.8436, 0.5108, 0.9338], ["O", 0.1668, 0.8224, 0.6428], ["O", 0.2776, 0.3963, 0.8595], ["O", 0.6378, 0.1617, 0.7765], ["Ta", 0.3264, 0.5081, 0.9382], ["Ta", 0.4713, 0.6533, 0.6701], ["Ta", 0.0018, 0.8163, 0.8862], ["O", 0.3422, 0.6713, 0.6414], ["Ta", 0.0592, 0.8849, 0.7469], ["O", 0.5575, 0.3439, 0.7514], ["Ga", 0.3198, 0.852, 0.6737], ["O", 0.6921, 0.924, 0.9057], ["O", 0.168, 0.6823, 0.6898], ["O", 0.6221, 0.8584, 0.7524], ["O", 0.1522, 0.7071, 0.8018], ["O", 0.1596, 0.4499, 0.9161], ["O", 0.0744, 0.952, 0.7057], ["O", 0.6856, 0.8475, 0.9624], ["O", 0.9796, 0.4783, 0.9637], ["O", 0.0888, 0.7324, 0.7459], ["O", 0.726, 0.5132, 0.8001], ["Ga", 0.8409, 0.9552, 0.9366], ["O", 0.6625, 0.3446, 0.9637], ["O", 0.3392, 0.1851, 0.6444], ["O", 0.1912, 0.293, 0.7477], ["O", 0.6427, 0.6861, 0.6948], ["O", 0.3851, 0.1844, 0.8487], ["O", 0.2947, 0.5521, 0.8047], ["O", 0.4852, 0.003, 0.9647], ["O", 0.2998, 0.8687, 0.8493], ["O", 0.8607, 0.4478, 0.7456], ["O", 0.6504, 0.842, 0.6434], ["O", 0.5589, 0.0435, 0.8696], ["O", 0.0051, 0.4949, 0.6432], ["Ta", 0.3822, 0.0536, 0.8723], ["Ta", 0.6705, 0.0166, 0.6706], ["O", 0.7757, 0.7973, 0.8168], ["O", 0.6342, 0.3063, 0.6418], ["O", 0.4437, 0.1583, 0.9123], ["O", 0.8468, 0.6464, 0.9635], ["Ta", 0.0004, 0.5675, 0.825], ["Ga", 0.0174, 0.5717, 0.7205], ["Ga", 0.1325, 0.3996, 0.6771], ["O", 0.0339, 0.9438, 0.7871], ["O", 0.8039, 0.0399, 0.8115], ["O", 0.4685, 0.4703, 0.9637], ["O", 0.3677, 0.3108, 0.7898], ["Ta", 0.5242, 0.8686, 0.8886], ["O", 0.9784, 0.6484, 0.9062], ["O", 0.3303, 0.0224, 0.685], ["O", 0.9539, 0.1368, 0.916], ["Ta", 0.3319, 0.7454, 0.8224], ["O", 0.7809, 0.9889, 0.6981], ["O", 0.5063, 0.5307, 0.6431], ["O", 0.1814, 0.8552, 0.9636], ["O", 0.8376, 0.6579, 0.6442], ["O", 0.3506, 0.1648, 0.9629], ["O", 0.34, 0.6534, 0.9643]]}, "definitions": "The barrier for holes is the channel's valence edge less the insulator's, and that for electrons is the insulator's conduction edge less the channel's. By our own rule, the glass's valence edge passes over one filled level for every 20 anions, which in oxides usually puts it 0.2 to 0.7 eV under the highest, and with nitrogen can put it further. Its conduction edge passes over up to as many empty levels that are spread over fewer than ten atoms.", "run_times": ["r²SCAN and HSE06 on the channel's crystal (8 atoms): 8 s on 16 vCPUs (Intel Xeon).", "melt, quench and vibrations of the glass with PET-MAD, 6 runs (96 atoms): 1,334 to 1,470 s each on 4 vCPUs (AMD EPYC).", "r²SCAN relaxation of the glass in the DFT code, 6 runs (96 atoms): 262 to 1,346 s each on 16 vCPUs (Intel Xeon).", "levels of the glass in the DFT code, once with HSE06 and twice with dielectric-dependent PBE0, 6 runs (96 atoms): 199 to 404 s each on 16 vCPUs (AMD EPYC).", "melt and quench of the insulator on the channel with PET-MAD, 10 runs (276 atoms): 1,074 to 2,753 s each on 16 vCPUs (AMD EPYC).", "r²SCAN relaxation of the stack in the DFT code, 10 runs (372 atoms): 170 to 690 s each on 16 vCPUs (AMD EPYC, Intel Xeon)."]}